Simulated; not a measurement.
{"formula": "BaBiBS4", "space_group": "C2/m", "property": "electric field gradients and quadrupole couplings", "method": {"name": "r²SCAN", "program": "dft", "known_error": "In our tests on 74 crystals, 83 quadrupole couplings of various elements lay typically 10% from the measured ones, and within 25% four times in five, though small ones can be far off."}, "notes": ["The gradients are for atoms at rest. Vzz is the tensor's principal value of largest size. A coupling is the size of eQVzz/h, for the isotope's tabulated quadrupole moment Q (Stone, IAEA, INDC(NDS)-0833, 2021, and for Bi arXiv:2503.19488). A site's number counts its element's sites in the structure's order. The gradients are calculated with harder PAW data than usual, which can change the gradients at elements other than Bi by about a tenth.", "Spin–orbit coupling is left out, which can move the gradients at and beside Bi. In our tests it moved some heavy elements' by next to nothing, and Bi's in Bi₂Se₃ by over half.", "The remaining notes are on the crystal's structure and ground state.", "Without spin–orbit coupling, the gap in r²SCAN of a compound of Pb, Bi or Po can be far wider than the real one, as it is in PbTe and Bi₂Te₃.", "With spin–orbit coupling a gap in r²SCAN is usually too narrow, so it needn't be nearer the real one than the gap without."], "caution": "Some of these results are doubtful; see the notes after them.", "structure": {"cell": {"a": 15.172, "b": 6.268, "c": 7.675, "beta": 101.29}, "sites": [["Ba", "4i", 0.1806, 0, 0.1902], ["Bi", "4i", 0.4516, 0, 0.2419], ["B", "4i", 0.1041, 0, 0.6558], ["S", "4i", 0.0348, 0, 0.8199], ["S", "4i", 0.3397, 0, 0.9545], ["S", "8j", 0.1395, 0.2478, 0.5707]], "relaxed_in": "r²SCAN", "starting_structure": "a measured one from the Crystallography Open Database"}, "values": {"sites": {"Ba": {"Vzz_1e21_V_per_m2": 1.96, "asymmetry": 0.22, "isotope": "137Ba", "quadrupole_coupling_size_MHz": 11.2, "highest_NQR_line_MHz": 5.64}, "Bi": {"Vzz_1e21_V_per_m2": -52.3, "asymmetry": 0.53, "Vzz_axis": "at 17° to its shortest bond (to S)", "isotope": "209Bi", "quadrupole_coupling_size_MHz": 534, "highest_NQR_line_MHz": 86.9}, "B": {"Vzz_1e21_V_per_m2": 2.83, "asymmetry": 0.06, "isotope": "11B", "quadrupole_coupling_size_MHz": 2.78, "highest_NQR_line_MHz": 1.39}, "S1": {"Vzz_1e21_V_per_m2": 5.81, "asymmetry": 0.27, "isotope": "33S", "quadrupole_coupling_size_MHz": 9.75, "highest_NQR_line_MHz": 4.94}, "S2": {"Vzz_1e21_V_per_m2": 12.7, "asymmetry": 0.21, "isotope": "33S", "quadrupole_coupling_size_MHz": 21.3, "highest_NQR_line_MHz": 10.7}, "S3": {"Vzz_1e21_V_per_m2": 6.39, "asymmetry": 0.88, "isotope": "33S", "quadrupole_coupling_size_MHz": 10.7, "highest_NQR_line_MHz": 6.02}}}, "ground_state": {"method": "r²SCAN", "program": "dft", "energy_above_hull_meV_per_atom": 0, "magnetic_order": "none"}, "notes_on_the_results": {"notes": ["By Löwdin's projections, Bi's p orbital along the axis of Vzz holds 0.83 electrons, and the two across it 0.70 each on average. These counts move charge from anions to cations, so they compare only between sites with like neighbours, and to about 0.03 electron. So small an imbalance says little about the gradient.", "Where the asymmetry is near 1, Vzz's sign and axis say little."]}, "run_times": {"this_property": ["r²SCAN single point with electric field gradients (14 atoms, 96 k-points, 800 eV cutoff): 52 s on 4 vCPUs (Intel Xeon).", "r²SCAN single point (14 atoms, 96 k-points): 30 s on 4 vCPUs (Intel Xeon).", "Together these used 5.5 vCPU-minutes."]}}